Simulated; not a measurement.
{"formula": "C8H6N3NaO2", "space_group": "C2/c", "property": "relaxed structure and formation energy", "method": {"name": "r²SCAN+rVV10", "program": "dft", "known_error": "On molecular and organic crystals with hydrogen in our tests, none with a Hubbard U, it put 14 formation energies 0.1 eV per atom below their measured enthalpies, and made volumes 5% too small, on average. Its competing phases and elements may have used any of our builds. Put on one zero, their energies agreed within 0.13 meV per atom in nine of ten, but about one magnetic run in fifty ended in another state."}, "notes": ["The hull is built from a list of measured and predicted phases of these elements, in the same method. Most of those were relaxed by a learned potential and then loosely by DFT, which in a few left the potential's cell as it was.", "The formation energy leaves out zero-point energy, which matters with so much hydrogen.", "An organic compound can lie far above the hull and still keep, since its bonds change only over high barriers.", "The groups are judged by their atoms' distances, and leave out bonds to metals.", "A label such as C1 counts that element's sites, in the structure's order.", "The formation energy is relative to bcc Na, graphite, O₂ molecules, N₂ molecules and H₂ molecules.", "Our list of phases has no other structure of this formula, so none was compared.", "The gap in r²SCAN+rVV10 is typically 20 to 30% too narrow, by our tests."], "values": {"formation_energy_eV_per_atom": -0.279, "energy_above_hull_meV_per_atom": 226, "cohesive_energy_eV_per_atom": 5.12, "band_gap_eV": 3.17, "gap_is_direct": false, "least_direct_gap_eV": 3.35, "density_g_per_cm3": 1.68, "volume_Å3_per_atom": 9.84, "magnetic_order": "none", "covalent_groups_of_non_metals_per_formula_unit": {"C8H6N3O2": 1}, "dimensions_of_bonding": 2, "is_polar": false, "nearest_neighbours_Å": {"C–H": 1.08, "C–O": 1.25, "N–N": 1.3, "C–N": 1.35, "Na–O": 2.24}, "neighbours": {"Na": "5 O (4 at 2.24 to 2.43 and 1 at 2.78 Å) and 1 N at 2.60 Å", "C1, C3, C7 and C8": "1 H at 1.08 to 1.09 Å and 2 C at 1.38 to 1.41 Å (C–C–C 116 to 122°)", "C2 and C6": "1 N at 1.35 to 1.37 Å and 2 C at 1.40 to 1.41 Å", "C4": "2 O at 1.25 Å (126° apart) and 1 C at 1.53 Å", "C5": "2 H at 1.09 Å (108° apart), 1 N at 1.44 Å and 1 C at 1.53 Å (N–C–C 114°)", "O1": "1 C at 1.25 Å and 3 Na (1 at 2.24, 1 at 2.43 and 1 at 2.78 Å)", "O2": "1 C at 1.25 Å and 2 Na at 2.30 and 2.38 Å", "N1": "1 N at 1.30 Å and 1 C at 1.37 Å (N–N–C 108°)", "N2": "2 N at 1.30 and 1.35 Å (110° apart) and 1 Na at 2.60 Å", "N3": "1 N at 1.35 Å and 2 C at 1.35 and 1.44 Å", "H1, H2, H3, H4, H5 and H6": "1 C at 1.08 to 1.09 Å"}, "shortest_distances_of_other_pairs_Å": {"Na–C": 2.88, "Na–Na": 3.55}, "lowest_mixture_of_other_formulas": [{"formula": "C", "share_of_atoms": 0.325}, {"formula": "NH4CH2O2N", "space_group": "Ibam", "share_of_atoms": 0.275, "formation_energy_eV_per_atom": -0.731, "structure_is_from": "the Materials Project"}, {"formula": "NH3", "space_group": "P2_13", "share_of_atoms": 0.2, "formation_energy_eV_per_atom": -0.365, "structure_is_from": "the Materials Project"}, {"formula": "NaCON", "space_group": "R-3c", "share_of_atoms": 0.2, "formation_energy_eV_per_atom": -1.156, "structure_is_from": "our own calculations"}], "energy_above_that_mixture_meV_per_atom": 226}, "structure": {"cell": {"a": 11.94, "b": 4.624, "c": 28.603, "beta": 94.21}, "sites": [["Na", "8f", 0.1111, 0.2347, 0.0197], ["C", "8f", 0.0481, 0.0196, 0.185], ["C", "8f", 0.0941, 0.1491, 0.6506], ["C", "8f", 0.1198, 0.2062, 0.2103], ["C", "8f", 0.1552, 0.3036, 0.4559], ["C", "8f", 0.174, 0.1152, 0.4132], ["C", "8f", 0.2089, 0.127, 0.6433], ["C", "8f", 0.2178, 0.4412, 0.8311], ["C", "8f", 0.235, 0.2253, 0.2023], ["O", "8f", 0.0762, 0.2235, 0.4794], ["O", "8f", 0.2161, 0.4792, 0.964], ["N", "8f", 0.0472, 0.3512, 0.6199], ["N", "8f", 0.1262, 0.4508, 0.5953], ["N", "8f", 0.2243, 0.3204, 0.6089], ["H", "8f", 0.0401, -0.0065, 0.8085], ["H", "8f", 0.0881, 0.3444, 0.2369], ["H", "8f", 0.1028, 0.1517, 0.3877], ["H", "8f", 0.1298, 0.4271, 0.8381], ["H", "8f", 0.175, 0.1124, 0.9231], ["H", "8f", 0.2131, 0.1253, 0.7764]], "relaxed_in": "r²SCAN+rVV10", "before_relaxation": {"source": "a measured one from the Crystallography Open Database", "space_group": "C2/c", "cell": {"a": 12.05, "b": 4.624, "c": 29.967, "beta": 93.07}, "sites": [["Na", "8f", 0.1113, 0.2369, 0.0199], ["C", "8f", 0.0534, 0.0105, 0.1838], ["C", "8f", 0.0993, 0.1498, 0.6496], ["C", "8f", 0.1236, 0.1861, 0.2087], ["C", "8f", 0.1547, 0.3112, 0.4557], ["C", "8f", 0.1712, 0.1288, 0.4145], ["C", "8f", 0.2118, 0.1272, 0.642], ["C", "8f", 0.2158, 0.447, 0.8326], ["C", "8f", 0.2378, 0.2058, 0.2007], ["O", "8f", 0.0763, 0.2321, 0.4788], ["O", "8f", 0.2162, 0.4762, 0.9636], ["N", "8f", 0.0523, 0.3433, 0.6193], ["N", "8f", 0.13, 0.4372, 0.5946], ["N", "8f", 0.2275, 0.3091, 0.6078], ["H", "8f", 0.0217, 0.0024, 0.8106], ["H", "8f", 0.0955, 0.2958, 0.2315], ["H", "8f", 0.1083, 0.1584, 0.3935], ["H", "8f", 0.1408, 0.4322, 0.8381], ["H", "8f", 0.1717, 0.0735, 0.9231], ["H", "8f", 0.2172, 0.1736, 0.7813]]}}, "measured": ["Measured at an unlisted temperature: a = 12.050 Å, b = 4.624 Å, c = 29.967 Å and β = 93.07° (Wang et al., Journal of Solid State Chemistry, 2014; COD 1562219). The relaxed volume is 5.5% smaller. In the measured cell, the relaxed fractional coordinates put every atom but H within 0.12 Å of its measured place, and every H within 0.30 Å. A measured place of H is often rough, above all where it was found with X-rays, which hardly see H and put it too near the atom that it is bonded to."], "notes_on_the_results": {"notes": ["DFT reaches this structure both by itself and after a learned potential has taken the relaxation's first steps. No distortion of lower symmetry was looked for, except any that an order of spins or orbitals brings, so the crystal may be unstable against one.", "Its volume ends 6% smaller than in the measured structure from which it began. The calculation leaves out thermal and zero-point expansion.", "Through its 5 O and 1 N, Na shares edges with 3 Na, and corners with 2 Na (Na–O–Na 125°). That count leaves out C.", "The strongest bonds, judged by their lengths, form layers, and the shortest contact between those is H–H at 2.28 Å. Between atoms other than H it is C–C at 3.57 Å.", "No moments survive from a start with parallel spins.", "The band gap is indirect, from the zone-boundary point k = (0.5, 0.5, 0) to the zone-boundary point k = (1, 0, 0). The least direct gap lies at the zone-boundary point k = (0.5, 0.5, 0). Here k is in the reciprocal axes of the conventional cell."]}, "run_times": {"relaxation_and_ground_state": ["The learned potential PET-MAD, first guess at the structure, which DFT may not use (80 atoms): 39 s on 4 vCPUs (AMD EPYC).", "r²SCAN+rVV10 single point, 2 runs (80 atoms, 25 k-points, spin-polarised): 17 to 19 s each on 16 vCPUs (AMD EPYC).", "r²SCAN+rVV10 relaxation, 5 runs (80 atoms): from 14 s (25 k-points, 2 steps) to 52 s (25 k-points, 14 steps) on 16 vCPUs (AMD EPYC), summing to 2.5 min.", "r²SCAN+rVV10 single point with band energies, 2 runs (80 atoms, 25 k-points): 24 s (bands at 25 k-points) and 25 s (bands at 41 k-points) on 16 vCPUs (AMD EPYC).", "Together these used 65 vCPU-minutes."]}}